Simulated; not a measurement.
{"formula": "YPd2Au3", "space_group": "Imm2", "property": "electric field gradients and quadrupole couplings", "method": {"name": "r²SCAN", "program": "our DFT code", "known_error": "These runs use's own PAW data, which differ from the ground state's."}, "notes": ["The gradients are for atoms at rest. Vzz is the tensor's principal value of largest size. A coupling is the size of eQVzz/h, for the isotope's tabulated quadrupole moment Q (Stone, IAEA, INDC(NDS)-0833, 2021). A site's number counts its element's sites in the structure's order.", "Spin–orbit coupling is left out, which can move the gradients at and beside Au. In our tests it moved some heavy elements' by next to nothing, and Bi's in Bi₂Se₃ by over half."], "caution": "Some of these results are doubtful; see the notes after them.", "values": {"sites": {"Y": {"Vzz_1e21_V_per_m2": 0.85, "asymmetry": 0.54}, "Pd": {"Vzz_1e21_V_per_m2": -9.88, "asymmetry": 0.02, "isotope": "105Pd", "quadrupole_coupling_size_MHz": 158, "highest_NQR_line_MHz": 47.3}, "Au1": {"Vzz_1e21_V_per_m2": 1.56, "asymmetry": 0.53, "Vzz_axis": "along b", "isotope": "197Au", "quadrupole_coupling_size_MHz": 20.6, "highest_NQR_line_MHz": 10.8}, "Au2": {"Vzz_1e21_V_per_m2": -32.2, "asymmetry": 0.05, "Vzz_axis": "at 35° to its shortest bond (to Pd)", "isotope": "197Au", "quadrupole_coupling_size_MHz": 426, "highest_NQR_line_MHz": 213}}}, "structure": {"cell": {"a": 5.382, "b": 5.426, "c": 7.566}, "sites": [["Y", "2a", 0, 0, 0], ["Pd", "4d", 0, 0.2493, 0.3713], ["Au", "2b", 0, 0.5, 0.742], ["Au", "4c", 0.2496, 0, 0.6204]], "relaxed_in": "r²SCAN", "starting_structure": "a guess, made by putting other elements into another crystal's structure, and relaxing or resizing it with learned potentials"}, "ground_state": {"method": "r²SCAN", "program": "our DFT code", "energy_above_hull_meV_per_atom": 0, "magnetic_order": "none"}, "notes_on_the_results": {"notes": ["By Löwdin's projections in our DFT code, Au1's d orbitals hold 9.76 electrons, and dxy + dx²−y² − (dxz + dyz)/2 − dz² is 0.00, with z along the axis of Vzz; Au2's d orbitals hold 9.66 electrons, and dxy + dx²−y² − (dxz + dyz)/2 − dz² is +0.03, with z along the axis of Vzz. These counts move charge from anions to cations, so they compare only between sites with like neighbours, and to about 0.03 electron. A positive imbalance makes Vzz more positive, but uneven p orbitals, which aren't counted, often outweigh it.", "The gradient at Pd is what is left of large parts that cancel. In our repeats of gradients over 0.3 × 10²¹ V/m² that passed our other checks, our DFT code's and VASP's sizes differed by over a quarter at 3 of 36 sites of Pd.", "The gradient at Au1 and Au2 is less sure than the known error says. Those of linear gold(I) were 11 to 38% too small, and those of square-planar gold(III) up to 1.9 mm/s off, most of all where the measured one is near zero.", "At Y and Pd, a coarser mesh of k-points may change the gradient by up to a quarter, or by 0.04 × 10²¹ V/m² where it is small."]}, "run_times": {"this_property": ["Our DFT code, r²SCAN single point with electric field gradients (6 atoms, 15×15×15 k-mesh): 5.3 min on 4 vCPUs (Intel Xeon).", "Our DFT code, r²SCAN single point with electric field gradients on a coarser k-mesh as a check (6 atoms, 12×12×12 k-mesh): 90 s on 4 vCPUs (Intel Xeon).", "Our DFT code, r²SCAN single point (6 atoms, 9×9×9 k-mesh): 34 s on 4 vCPUs (AMD EPYC).", "Together these used 29 vCPU-minutes."]}}